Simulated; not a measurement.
{"formula": "PaSBr3", "space_group": "C2/m", "property": "band gap", "method": {"name": "HSE06, without phonons or spin–orbit coupling, but for the values that name the coupling", "program": "dft", "known_error": "In our three tests on gaps that end in an empty f level, HSE06 without spin–orbit coupling lay 0 to 1.1 eV above the measured optical gap."}, "notes": ["HSE06's band edges were sought on its k-mesh, at points where the ground state's bands lie at or near their edges, and where its own levels pointed to a narrower gap. So a place that symmetry doesn't fix is usually taken from those bands, and is only rough.", "The change that spin–orbit coupling makes to the gap is from HSE06 made self-consistent with it.", "Coordinates of k are in the reciprocal axes of the conventional cell.", "The remaining notes are on the crystal's structure and ground state.", "Few compounds of Pa have been made, so a missing competing phase is likelier than usual."], "caution": "The crystal's structure or ground state is in some doubt; see the notes after the results.", "structure": {"cell": {"a": 10.889, "b": 8.76, "c": 8.654, "beta": 133.48}, "sites": [["Pa", "4i", 0.1525, 0, 0.4438], ["S", "4i", 0.1664, 0, 0.7494], ["Br", "4i", 0.2318, 0, 0.2111], ["Br", "8j", 0.0471, 0.3038, 0.2696]], "relaxed_in": "r²SCAN+rVV10", "starting_structure": "a calculated one from the Alexandria database"}, "values": {"band_gap_eV": 2.64, "gap_type": "indirect", "valence_top_at": "near k = (0.12, 0, −0.03)", "conduction_bottom_at": "zone-boundary point k = (0, 1, 0)", "least_direct_gap_eV": 2.68, "least_direct_gap_at": "near k = (0.12, 0, −0.03)", "band_gap_with_spin_orbit_eV": 2.4, "least_direct_gap_with_spin_orbit_eV": 2.45}, "ground_state": {"method": "r²SCAN+rVV10", "program": "dft", "energy_above_hull_meV_per_atom": 39, "band_gap_eV": 1.73, "band_gap_with_spin_orbit_eV": 1.48, "magnetic_order": "none"}, "notes_on_the_results": {"notes": ["The remaining notes are on the crystal's structure and ground state.", "The crystal's relaxation moved far from the starting structure."]}, "run_times": {"this_property": ["HSE06 single point with band energies, 2 runs (10 atoms): 43 s (16 k-points, bands at 2 k-points) and 68 s (36 k-points, bands at 8 k-points) on 16 vCPUs.", "HSE06+SOC single point with band energies (10 atoms, 16 k-points, bands at 2 k-points): 1.9 min on 16 vCPUs (AMD EPYC).", "Together these used 61 vCPU-minutes."]}}